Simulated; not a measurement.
{"formula": "Ba3Ca2As4", "space_group": "C2/m", "property": "electric field gradients and quadrupole couplings", "method": {"name": "r²SCAN+rVV10", "program": "dft", "known_error": "These runs use's own PAW data, which differ from the ground state's."}, "notes": ["The gradients are for atoms at rest. Vzz is the tensor's principal value of largest size. A coupling is the size of eQVzz/h, for the isotope's tabulated quadrupole moment Q (Stone, IAEA, INDC(NDS)-0833, 2021). A site's number counts its element's sites in the structure's order."], "caution": "Some of these results are doubtful; see the notes after them.", "structure": {"cell": {"a": 17.297, "b": 4.928, "c": 7.199, "beta": 108.87}, "sites": [["Ba", "2a", 0, 0, 0], ["Ba", "4i", 0.138, 0, 0.5602], ["Ca", "4i", 0.3302, 0, 0.0014], ["As", "4i", 0.2109, 0, 0.2013], ["As", "4i", 0.4937, 0, 0.3224]], "relaxed_in": "r²SCAN+rVV10", "starting_structure": "a calculated one from the Alexandria database"}, "values": {"sites": {"Ba1": {"Vzz_1e21_V_per_m2": 7.31, "asymmetry": 0.32, "isotope": "137Ba", "quadrupole_coupling_size_MHz": 41.7, "highest_NQR_line_MHz": 21.2}, "Ba2": {"Vzz_1e21_V_per_m2": 4.25, "asymmetry": 0.55, "isotope": "137Ba", "quadrupole_coupling_size_MHz": 24.3, "highest_NQR_line_MHz": 12.7}, "Ca": {"Vzz_1e21_V_per_m2": -2.35, "asymmetry": 0.59, "isotope": "43Ca", "quadrupole_coupling_size_MHz": 2.32, "highest_NQR_line_MHz": 0.478}, "As1": {"Vzz_1e21_V_per_m2": 6.12, "asymmetry": 0.2, "Vzz_axis": "at 63° to its shortest bond (to Ca)", "isotope": "75As", "quadrupole_coupling_size_MHz": 46.1, "highest_NQR_line_MHz": 23.2}, "As2": {"Vzz_1e21_V_per_m2": 29.4, "asymmetry": 0.03, "Vzz_axis": "along c (towards a neighbouring As)", "isotope": "75As", "quadrupole_coupling_size_MHz": 221, "highest_NQR_line_MHz": 111}}}, "ground_state": {"method": "r²SCAN+rVV10", "program": "dft", "energy_above_hull_meV_per_atom": 51, "magnetic_order": "none"}, "notes_on_the_results": {"notes": ["By Löwdin's projections in the DFT code, As1's p orbital along the axis of Vzz holds 1.36 electrons, and the two across it 1.41 each on average; As2's p orbital along the axis of Vzz holds 0.96 electrons, and the two across it 1.45 each on average. These counts move charge from anions to cations, so they compare only between sites with like neighbours, and to about 0.03 electron. In our tests such counts followed large changes of a gradient, but not always those of about 10%.", "At Ba1, Ba2 and Ca, a coarser mesh of k-points may change the gradient by up to a quarter, or by 0.04 × 10²¹ V/m² where it is small.", "The remaining notes are on the crystal's structure and ground state.", "The ground state's bands, in r²SCAN+rVV10, touch or overlap only slightly, and that functional can close a real gap."]}, "run_times": {"this_property": ["r²SCAN+rVV10 single point with electric field gradients (9 atoms, 1,536 k-points): 70 s on 16 vCPUs (Intel Xeon).", "r²SCAN+rVV10 single point with electric field gradients on a coarser k-mesh as a check (9 atoms, 768 k-points): 87 s on 4 vCPUs (Intel Xeon).", "r²SCAN+rVV10 single point (9 atoms, 144 k-points): 36 s on 4 vCPUs (AMD EPYC).", "Together these used 27 vCPU-minutes."]}}